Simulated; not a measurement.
{"defect": "Al in place of Zr", "place": "2.5 Å from the electrode's outer plane at interface 1", "stack": "amorphous ZrO₂ between TiN(001) electrodes with 5.2 more O per nm²", "series": ["Al in place of the oxide's cation, in a stack of amorphous ZrO₂ between TiN(001) electrodes with 5.2 more O per nm², by its depth", "Impurities in place of the oxide's cation at interface 1, in a stack of amorphous ZrO₂ between TiN(001) electrodes with 5.2 more O per nm², by the element", "Al in place of the oxide's cation at the interface, for amorphous ZrO₂ between electrodes, by the electrode"], "model": "The clean cell has 298 atoms and an area of 116 Å², with sides of 10.8 and 10.8 Å. It repeats the electrode and the oxide with no vacuum, so it's a shorted capacitor with two interfaces, whose outer planes of metal are 19.7 Å apart. The electrode is 5 atomic planes of rock-salt TiN(001). It has r²SCAN's lattice. The oxide has 6 O atoms beyond its formula for each interface. So thin a glass lies partly in layers along the electrodes. The learned potential PET-MAD melted the oxide and cooled it over 19 ps to its bulk's density, with springs that kept the electrode whole and the layers from mixing. r²SCAN took the lowest of 3 such stacks, tried 28 local disturbances on it (none of the last round lowered it by over 0.06 eV), and relaxed its atoms and period. It is one model, and a real interface has many structures. A barrier comes from a straight line through the oxide's inner potentials, extended towards the metal, though in a glass they can bend. ", "method": "Plane-wave PAW DFT, with waves that fade out about a cutoff of 510 eV and end at 561, a shifted 2×2×1 k-mesh and 0.2 eV of Gaussian smearing, extrapolated to none. The meta-GGA r²SCAN relaxed all the atoms. The screened hybrid HSE06, the meta-GGA LAK and the GGA PBEsol are single points on its structures. Each functional's last run had a search for lower electronic states, and a free spin unless a note says otherwise. A hybrid gives the oxide the widest gap of these, and is the least suited to the metal. The learned potential PET-MAD relaxed 11 starts at this site. r²SCAN relaxed 3 of the resulting forms. Before r²SCAN's lowest form was chosen, another learned potential relaxed 64 distortions of the best so far, and r²SCAN relaxed 2 of the new forms that it gave. The lattice is the clean stack's. Every formation energy includes r²SCAN's step to a 4×4×1 mesh, which is −0.06 eV. The oxide's band edges are its bulk's in the same functional, lined up by the potential at its inner atoms. A glass's lie in the tails of its bands. The cell is neutral, so any charge on the defect comes from the electrodes, whose Fermi level sets it. Every value is for this cell's 8.6 × 10¹³ defects per cm², with no correction to a lone defect. Inside the oxide that density favours smaller charges, lowers a positive defect's levels and raises a negative one's. No value has vibrations or temperature.", "known_errors": "Against 10 measured barriers for electrons, in stacks with stoichiometric interfaces, HSE06 was 1.34 eV off on average (42% of their size), mostly too low. That failed our check, as it did no better between like cases than predicting no change. Against 8 measured barriers for electrons, in stacks with oxidised interfaces, HSE06 was 0.80 eV off on average (25% of their size), mostly too low. That failed our check, as it did no better between like cases than predicting no change. A defect's shift of the barrier had the measured sign in 9 of 9 cases in HSE06, as a median over sites, though 7 of those medians were under 0.1 eV. No formation energy or size of a shift was checked. Where this model's barriers differ from a real gate's, a defect inside the oxide can take another charge there, and its energy differs by about its charge times that. In r²SCAN, doubling the cell's area (at one k-point) lowered the formation energies of charged defects inside the oxide by 0.07 to 0.21 eV in HfO₂ (four cases, averaging 3.5% of their mean size) and by 0.4 to 0.5 eV in SiO₂ (three, 23%). It moved two in amorphous Al₂O₃ by −0.1 and +0.7 eV, the second of which had rebuilt the small cell's glass, and two at an interface by up to 0.06 eV. A harder search, from other random starts, agreed within 0.02 eV in 22 of 23 sampled cases, and lowered one O vacancy in a glass by 1.4 eV (23%). Both used only PET-MAD. Further starts from another learned potential lowered 5 of 50 cases by over 0.1 eV, by a median of 0.4 eV (19%) and up to 4.8, and the method says whether this case had those. No search annealed, so a lower form can still be missed, above all in a glass.", "notes": ["In r²SCAN the bonding also changed over 5 Å from the defect (Zr140–O268), which is particular to this model, and the bands' shifts include that dipole."], "conventions": "A formation energy exchanges atoms with fcc Al and hcp Zr. A solid element has its r²SCAN structure and no spin, and a hybrid's energy for a metal is a doubtful zero. Edges and peaks count from the Fermi level, and the near atoms' places from the defect, with z rising through the oxide from interface 1 to 2. The barrier runs from the Fermi level to the oxide's conduction edge. The bands' shift fades towards a far electrode because the two are shorted. The barrier's shift follows that of the bands back to the nearer interface, and a positive one raises the electrode's effective work function. A peak is one in the density of Kohn–Sham states on the oxide's atoms near the defect, between −5 and +2.8 eV, and isn't a charge transition level. An orbital of both spins that lay wholly on those atoms would count as two states.", "the_site_in_the_clean_stack_in_r²SCAN": [{"atom": "Zr203", "bonds_angstrom": ["O 1.99", "O 2.07", "O 2.14", "O 2.14", "O 2.17", "N 2.51", "O 2.53"], "bader_charge": 2.64}], "formation_energy_eV": {"HSE06": 2.24, "LAK": 2.06, "r²SCAN": 2.22, "PBEsol": 2.37}, "electron_barrier_of_the_clean_interface_eV": {"HSE06": 2.13, "LAK": 1.77, "r²SCAN": 1.78, "PBEsol": 1.55}, "shift_of_that_barrier_eV": {"HSE06": 0.18, "LAK": 0.18, "r²SCAN": 0.17, "PBEsol": 0.16}, "agreement_of_the_functionals": {"formation_energy": "the same sign in all, with a spread of 0.31 eV, or 14% of its mean size", "shift_of_the_barrier": "the same sign in all, with a spread of 0.02 eV, or 12% of its mean size"}, "relaxed_structure": {"r²SCAN": {"bonds_angstrom": {"Al299": {"O279": 1.76, "O287": 1.79, "O154": 1.84, "O229": 1.84}}, "new_bonds_between_host_atoms_angstrom": {"Zr140–O268": 2.5}, "largest_move_of_a_host_atom_angstrom": {"within 5 Å": 0.43, "beyond": 0.31}, "near_atoms_angstrom": {"Al299": [0.0, 0.0, 0.0], "O279": [-0.5, -0.12, 1.69], "O287": [-0.26, 1.65, -0.63], "O154": [1.82, 0.17, -0.2], "O229": [-1.59, -0.7, -0.62], "N127": [0.44, -0.51, -2.53], "O227": [1.03, -2.59, -0.54], "Ti129": [-0.01, 1.58, -2.5], "Ti130": [-1.7, -0.94, -2.45], "Ti128": [2.52, -0.16, -1.89], "O176": [0.91, 2.67, 1.57], "Zr221": [0.42, 1.29, 3.03], "O132": [2.37, -1.56, 1.74], "Zr231": [-3.33, -0.62, 0.77], "O200": [-2.29, -2.35, 1.3], "Ti119": [0.84, -2.62, -2.27], "N111": [-2.13, 1.16, -2.66]}}}, "other_minima_without_the_electronic_search": {"r²SCAN": [{"eV_higher": 0.03, "bonded_to": "five O"}, {"eV_higher": 0.43, "bonded_to": "four O"}]}, "electrons": {"HSE06": {"oxide_edges_nearest_the_defect_in_the_clean_stack_eV": {"valence": -2.94, "conduction": 2.12}, "those_edges_as_the_layer_of_defects_shifts_them_eV": {"valence": -2.86, "conduction": 2.21}, "peaks_that_it_adds_in_that_gap": "none found", "bader_electrons_gained_by_the_electrode": -0.39, "bader_charges": {"Al299": 2.57, "O279": -1.52, "O287": -1.41, "O154": -1.36, "O229": -1.41}, "their_changes_from_the_clean_stack": {"O279": -0.16, "O287": -0.16, "O154": -0.09, "O229": -0.11}, "spin_on_the_near_atoms_muB": 0.0, "shift_of_the_oxide's_bands_eV_by_distance_from_that_interface": {"5 Å": 0.09, "7 Å": 0.13, "10 Å": 0.12, "13 Å": 0.09, "16 Å": 0.06}}, "LAK": {"oxide_edges_nearest_the_defect_in_the_clean_stack_eV": {"valence": -2.33, "conduction": 1.77}, "those_edges_as_the_layer_of_defects_shifts_them_eV": {"valence": -2.24, "conduction": 1.85}, "peaks_that_it_adds_in_that_gap": "none found", "bader_electrons_gained_by_the_electrode": -0.4, "bader_charges": {"Al299": 2.59, "O279": -1.52, "O287": -1.41, "O154": -1.36, "O229": -1.4}, "their_changes_from_the_clean_stack": {"O279": -0.17, "O287": -0.16, "O154": -0.09, "O229": -0.12}, "spin_on_the_near_atoms_muB": 0.0, "shift_of_the_oxide's_bands_eV_by_distance_from_that_interface": {"5 Å": 0.1, "7 Å": 0.12, "10 Å": 0.11, "13 Å": 0.08, "16 Å": 0.06}}, "r²SCAN": {"oxide_edges_nearest_the_defect_in_the_clean_stack_eV": {"valence": -2.22, "conduction": 1.78}, "those_edges_as_the_layer_of_defects_shifts_them_eV": {"valence": -2.13, "conduction": 1.86}, "peaks_that_it_adds_in_that_gap": "none found", "bader_electrons_gained_by_the_electrode": -0.37, "bader_charges": {"Al299": 2.58, "O279": -1.51, "O287": -1.39, "O154": -1.34, "O229": -1.39}, "their_changes_from_the_clean_stack": {"O279": -0.17, "O287": -0.16, "O154": -0.1, "O229": -0.12}, "spin_on_the_near_atoms_muB": 0.0, "shift_of_the_oxide's_bands_eV_by_distance_from_that_interface": {"5 Å": 0.09, "7 Å": 0.12, "10 Å": 0.11, "13 Å": 0.08, "16 Å": 0.06}}, "PBEsol": {"oxide_edges_nearest_the_defect_in_the_clean_stack_eV": {"valence": -1.94, "conduction": 1.55}, "those_edges_as_the_layer_of_defects_shifts_them_eV": {"valence": -1.86, "conduction": 1.62}, "peaks_that_it_adds_in_that_gap": "none found", "bader_electrons_gained_by_the_electrode": -0.35, "bader_charges": {"Al299": 2.52, "O279": -1.46, "O287": -1.34, "O154": -1.3, "O229": -1.34}, "their_changes_from_the_clean_stack": {"O279": -0.17, "O287": -0.17, "O154": -0.11, "O229": -0.13}, "spin_on_the_near_atoms_muB": 0.0, "shift_of_the_oxide's_bands_eV_by_distance_from_that_interface": {"5 Å": 0.08, "7 Å": 0.11, "10 Å": 0.1, "13 Å": 0.07, "16 Å": 0.05}}}, "run_times": ["search of the defect's forms with the learned potential PET-MAD (298 atoms): 252 s on 16 vCPUs (AMD EPYC).", "relaxation with r²SCAN, 7 runs (298 atoms): 122 to 1,164 s each on 16 vCPUs (AMD EPYC, AMD EPYC 9755, Intel Xeon, Intel Xeon 6975P-C, Intel Xeon Platinum 8488C).", "single point with r²SCAN, 4 runs (298 atoms): 236 to 1,429 s each on 32 vCPUs (AMD EPYC, AMD EPYC 9755).", "relaxations with a learned potential, and not DFT (298 atoms): 16 s on one shared H100.", "single point with HSE06 (298 atoms): 178 s on one H200.", "run in the DFT code that needed a larger machine (298 atoms): 3,338 s on 60 vCPUs (Intel Xeon).", "single point with HSE06 (298 atoms): 194 s on one H100.", "single point with LAK, 2 runs (298 atoms): 547 to 1,009 s each on 32 vCPUs (AMD EPYC, Intel Xeon).", "single point with PBEsol, 2 runs (298 atoms): 448 to 605 s each on 32 vCPUs (AMD EPYC)."]}